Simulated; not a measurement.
{"formula": "ZnO", "space_group": "Fm-3m", "property": "electronic permittivity and Born charges", "method": {"name": "HSE06 perturbation theory, with the ions held, on the structure from r²SCAN", "program": "dft", "known_error": "In our tests of HSE06 on 19 crystals without moments, the electronic permittivity was typically 2% from the measured one, and at worst 35% too low."}, "notes": ["The indices and the reflectance, at normal incidence, hold well below the gap and above the vibrations, and the polarisability is by Clausius and Mossotti's relation.", "The structure's stability wasn't tested in HSE06.", "The remaining notes are on the crystal's structure and ground state.", "A real form can lie above another if it is made at high pressure or temperature. DFT can also misrank two forms, as r²SCAN puts rutile above anatase, and hcp Co above bcc.", "The gap of an oxide of Zn, Cd, In or tetravalent Sn in r²SCAN is often half the real one."], "caution": "The crystal's structure or ground state is in some doubt; see the notes after the results.", "values": {"electronic_permittivity": 4.4, "refractive_index": 2.1, "principal_refractive_indices": [2.098, 2.098, 2.098], "birefringence": 0.0, "reflectance_below_the_gap": 0.126, "electronic_polarisability_Å3_per_formula_unit": 2.46, "electronic_permittivity_tensor": [[4.4, 0, 0], [0, 4.4, 0], [0, 0, 4.4]], "born_charges_e": [{"site": "Zn", "mean": 2.4}, {"site": "O", "mean": -2.4}]}, "measured": ["Measured on ZnO (P63mc): electronic permittivity 3.7.", "Measured on ZnO (2H, P63mc): electronic permittivity 3.72.", "Measured on ZnO (wurtzite, P63mc): electronic permittivity 3.75.", "Measured on ZnO (zincite, P63mc): refractive index 2.013 (at 589 nm).", "Measured on ZnO (P63mc): refractive index 2.029 (at 589 nm).", "Measured on ZnO (P63mc): refractive index 2.01 (approximate).", "Measured on ZnO (zincite, P63mc): size of the birefringence 0.016 (at 589 nm, uniaxial positive)."], "structure": {"cell": {"a": 4.267}, "sites": [["Zn", "4a", 0, 0, 0], ["O", "4b", 0.5, 0.5, 0.5]], "relaxed_in": "r²SCAN", "starting_structure": "a calculated one from the Materials Project"}, "ground_state": {"method": "r²SCAN", "program": "dft", "energy_above_hull_meV_per_atom": 103, "magnetic_order": "none"}, "notes_on_the_results": {"notes": ["The remaining notes are on the crystal's structure and ground state.", "The crystal lies 103 meV per atom above another structure of this formula, a measured one (COD 2300450) in space group P6_3mc."]}, "run_times": {"this_property": ["HSE06 single point (2 atoms, 5×5×5 k-mesh): 2 s on 16 vCPUs (AMD EPYC).", "HSE06 DFPT permittivity and Born charges with their ground state (2 atoms, 5×5×5 k-mesh, 6×6×6 k-mesh for the field's response in a reduced basis, 4×4×4 k-mesh for the exact exchange in that response): 10 s on 16 vCPUs (AMD EPYC).", "Together these used 3.2 vCPU-minutes."]}}